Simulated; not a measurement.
{"step": "CH3CHI* → CH2CHI* + H*", "face": "W(110)", "about": "Part of a network of reactions for the thermal atomic layer deposition of W on itself. The slab was cut from the crystal at rev-vdW-DF2's lattice (a = 3.172 Å), and is 6.7 Å thick, with its lowest 50% of atoms held. In rev-vdW-DF2's tests of this slab with Cl, CO and an adatom, a finer k-mesh than the energies' moved an energy of adsorption by up to 0.04 eV (2.1%), a wider cell (where the site was the same) by 0.010 eV (0.5%), and more held layers by 0.02 eV (0.8%), where the percentages are of those energies' mean size.", "method": "Plane-wave PAW DFT in our DFT code. rev-vdW-DF2 made the structures and vibrations, from starts that learned potentials proposed, and r²SCAN+rVV10, optB88-vdW and RPBE are single points on those structures. optB88-vdW is close kin to rev-vdW-DF2, so their agreement shows little, and RPBE has no dispersion, so it binds large fragments too weakly. A star marks what is adsorbed. Each fragment is alone in its cell on a clean face, where a film that grows is crowded and rough. Energies are electronic, with no zero-point energy unless they say so. The slab is W64, with its lowest 32 atoms held, in a cell of 1.14 nm² by 25 Å, with a dipole correction. Its k-mesh is 3×3 for structures and 3×3 for energies, which are extrapolated from a Gaussian smearing of 0.2 eV. Each energy had a search for lower electronic states. rev-vdW-DF2's also tested for a magnet, and the other methods have spin only where it found one. Wavenumbers are with the slab held still, so by the reduced mass the stretch of a bond to one of its atoms is too low, by up to about half where that atom is much the lighter. Reactants and products are each at their lowest found, and apart, from runs that aren't among those timed here. Atoms count as bonded within 1.22 times the sum of their covalent radii plus 0.1 Å, and hollows of different stacking aren't told apart.", "search": "The learned potential PET-MAD began 18 scans and 40 guesses with the bonds half made, and refined the lowest, which it also tried at 24 other places. Another learned potential climbed from 32 copies of the lowest tops. DFT tried 2 of the lowest paths, and a lower one may exist. Moves between sites and conformers are taken to be faster than the step. One calculator jumped between all these structures, which is the likely cause of any warning on its trajectory's energy.", "known_errors": ["Against 15 barriers of small molecules on Ru, Rh, Ir and NiAl, derived from measurements (three are those of functionals that match molecular beams, one of them RPBE), the mean absolute error was 0.41 eV (46% of the mean size) in rev-vdW-DF2, 0.50 (55%) in r²SCAN+rVV10, 0.35 (39%) in optB88-vdW and 0.16 (18%) in RPBE. On average rev-vdW-DF2 put the 7 from the gas 0.56 eV (77%) too low, the 5 splittings on the surface 0.29 eV (31%) too low and the 3 recombinations 0.28 eV (22%) too high. In rev-vdW-DF2, 29 differences between them of over 0.2 eV (0.87 on average) were 58% off, and 86% had the right sign. So rev-vdW-DF2 missed our pass mark (0.2 eV and 25%, with differences under 50% off and 85% right in sign). RPBE met it. Trends between faces are barely tested. No measured case had a halogen, a precursor or a large ligand, or was on Mo or a silicide.", "A random 162 steps were searched again on PET-MAD alone, about three times as hard and from another seed. In rev-vdW-DF2 its top was over 0.1 eV lower (about 14% of a typical barrier) in 24, and that much higher in 11. Only 10 of the lower ones were converged saddles that lead to the products, and those were at most 0.5 eV lower.", "As a test of the program alone, VASP made r²SCAN+rVV10 single points on the same structures for 1099 steps of smaller fragments without spin. Its barriers differed from our DFT code's by a mean 0.004 eV (0.6% of their mean size), and by at most 0.03."], "outcome": "On the lowest proposed path DFT found no saddle, and its start relaxed straight to the products. The top is no stationary point: DFT relaxed it with its reacting coordinates held where PET-MAD's path was highest, and with springs on any other bond within the adsorbate that was about to part.", "in_rev-vdW-DF2": {"apart": {"H*": "H to 3 W"}, "along_the_path": {"top": {"eV_against_the_top_on_the_structures_mesh": 0.0, "parting_C1–H3_Å": 1.24, "bonded": "H to 1 W; I to 2 W"}, "after": {"eV_against_the_top_on_the_structures_mesh": -3.86, "parting_C1–H3_Å": 2.97, "bonded": "C to 2 W (×2); H to 1 W; H to 3 W; I to 3 W"}}, "at_the_top": {"bonds_to_the_slab_Å": {"H3–W(s)": [2.03], "I7–W(s)": [2.83, 2.89]}, "own_bonds_Å": {"C1–H2": 1.11, "C1–H3": 1.24, "C1–H4": 1.1, "C1–C5": 1.42, "C5–H6": 1.09, "C5–I7": 2.12}, "bader_charge_e": -0.23, "bader_charges_e": {"C1": -0.05, "H2": 0.02, "H3": -0.09, "H4": 0.06, "C5": -0.32, "H6": 0.06, "I7": 0.09}, "work_function_eV": {"clean": 5.02, "with_it": 4.47}, "d_band_centre_of_the_bonded_atoms_when_clean_eV": 0.0, "largest_move_of_a_slab_atom_Å": 0.06, "wavenumbers_cm-1": "30i 53 62 91 113 171 293 390 447 594 818 953 966 1154 1164 1358 1410 1558 2812 2995 3073", "structure_Å": "C1 0.00 0.00 2.88; H2 1.02 -0.11 2.46; H3 -0.70 0.34 1.91; H4 -0.06 0.93 3.46; C5 -0.49 -1.14 3.58; H6 -1.37 -1.11 4.22; I7 -0.40 -2.98 2.51; W(s) 0.01 -0.03 0.04; W(s) -1.86 -2.65 0.04; W(s) 0.94 -2.66 0.05"}}, "notes": ["CH3CHI* has no energy, as it relaxed to C2H2* + 2 H* + I*.", "CH2CHI* has no energy, as it relaxed to C2H2* + H* + I*.", "Past the top further bonds part, to give CH2CH* + H* + I*, so the path doesn't end at the equation's products, and any backward rate follows only from detailed balance."], "run_times": ["a search for a fragment's poses with the learned potential PET-MAD (71 atoms): 384 s on 16 vCPUs (AMD EPYC).", "a search for a step's saddles with the learned potential PET-MAD (71 atoms): 543 s on 16 vCPUs (Intel Xeon).", "rev-vdW-DF2 search for a saddle and its ends in our DFT code, with the learned potential PET-MAD choosing the steps (71 atoms): 5,826 s on 16 vCPUs (Intel Xeon).", "rev-vdW-DF2 relaxation of a slab in our DFT code (64 atoms): 78 s on 16 vCPUs (Intel Xeon).", "rev-vdW-DF2 single point on a slab in our DFT code, with a search for lower electronic states, 3 runs (64 to 71 atoms): 122 to 525 s each on 16 vCPUs (AMD EPYC, Intel Xeon).", "r²SCAN+rVV10 single point on a slab in our DFT code, with a search for lower electronic states, 2 runs (64 to 71 atoms): 151 to 256 s each on 16 vCPUs (AMD EPYC, Intel Xeon).", "optB88-vdW single point on a slab in our DFT code, with a search for lower electronic states, 2 runs (64 to 71 atoms): 45 to 222 s each on 16 vCPUs (AMD EPYC, Intel Xeon).", "RPBE single point on a slab in our DFT code, with a search for lower electronic states, 2 runs (64 to 71 atoms): 29 to 61 s each on 16 vCPUs (AMD EPYC, Intel Xeon).", "searches for saddles and their ends with a learned potential, and not DFT (71 atoms): 56 s on one shared H100.", "rev-vdW-DF2 force constants of an adsorbate by finite differences in our DFT code, 2 runs (71 atoms): 523 to 719 s each on 16 vCPUs (AMD EPYC)."]}